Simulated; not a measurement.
{"formula": "BiNiSe", "space_group": "P2_13", "property": "electric field gradients and quadrupole couplings", "method": {"name": "r²SCAN", "program": "our DFT code", "known_error": "In our tests on 74 crystals, 83 quadrupole couplings of various elements lay typically 10% from the measured ones, and within 25% four times in five, though small ones can be far off."}, "notes": ["The gradients are for atoms at rest. Vzz is the tensor's principal value of largest size. A coupling is the size of eQVzz/h, for the isotope's tabulated quadrupole moment Q (Stone, IAEA, INDC(NDS)-0833, 2021, and for Bi arXiv:2503.19488). The gradients are calculated with harder PAW data than usual, which can change the gradients at elements other than Bi by about a tenth.", "Spin–orbit coupling is left out, which can move the gradients at and beside Bi. In our tests it moved some heavy elements' by next to nothing, and Bi's in Bi₂Se₃ by over half.", "The gradient at Ni is less sure than the known error says. In our repeats of gradients over 0.3 × 10²¹ V/m² that passed our other checks, our DFT code's and VASP's sizes differed by over a quarter at 17 of 48 sites of Ni and 12 of 44 of Ir, against 4% of all others."], "caution": "Some of these results are doubtful; see the notes after them.", "values": {"sites": {"Bi": {"Vzz_1e21_V_per_m2": 76.9, "asymmetry": 0.0, "Vzz_axis": "along ⟨111⟩ (towards a neighbouring Se)", "isotope": "209Bi", "quadrupole_coupling_size_MHz": 785, "highest_NQR_line_MHz": 131}, "Ni": {"Vzz_1e21_V_per_m2": -0.23, "asymmetry": 0.0, "isotope": "61Ni", "quadrupole_coupling_size_MHz": 0.892, "highest_NQR_line_MHz": 0.446}, "Se": {"Vzz_1e21_V_per_m2": 2.45, "asymmetry": 0.0}}}, "structure": {"cell": {"a": 6.219}, "sites": [["Bi", "4a", 0.1149, 0.1149, 0.1149], ["Ni", "4a", 0.7676, 0.7676, 0.7676], ["Se", "4a", 0.3746, 0.3746, 0.3746]], "relaxed_in": "r²SCAN", "starting_structure": "a calculated one from the Materials Project"}, "ground_state": {"method": "r²SCAN", "program": "our DFT code", "energy_above_hull_meV_per_atom": 15, "magnetic_order": "none"}, "notes_on_the_results": {"notes": ["Among the atoms of Bi, Vzz lies along 4 different directions.", "By Löwdin's projections, Bi's p orbital along the axis of Vzz holds 0.76 electrons, and the two across it 1.10 each on average. These counts move charge from anions to cations, so they compare only between sites with like neighbours, and to about 0.03 electron. In our tests such counts followed large changes of a gradient, but not always those of about 10%.", "At Ni and Se, a coarser mesh of k-points may change the gradient by up to a quarter, or by 0.04 × 10²¹ V/m² where it is small."]}, "run_times": {"this_property": ["Our DFT code, r²SCAN single point with electric field gradients (12 atoms, 864 k-points, 800 eV cutoff): 47 s on 16 vCPUs (AMD EPYC).", "Our DFT code, r²SCAN single point with electric field gradients (12 atoms, 432 k-points, 800 eV cutoff): 76 s on 4 vCPUs (AMD EPYC).", "Our DFT code, r²SCAN single point (12 atoms, 432 k-points): 34 s on 4 vCPUs (AMD EPYC).", "Together these used 20 vCPU-minutes."]}}